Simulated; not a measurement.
{"formula": "Pr2ThS5", "space_group": "Pnma", "property": "Bader charges", "method": {"name": "r²SCAN, with Bader's analysis of the density", "program": "our DFT code", "known_error": "In our tests on ten compounds of lanthanides with 4f in the core, our DFT code's charge on the lanthanide was 0.03 to 0.08 e higher than VASP's, and no other element's differed by more."}, "notes": ["Sites are numbered by element in the order of the structure's list, and are given only where an element's atoms differ by 0.05 e or more.", "A Bader charge is not an oxidation state: in a salt it's usually smaller, and in an alloy it also counts how the atoms share the space.", "Our own script averages the atoms' charges, and gives any maximum of the density on a bond between two like atoms of a non-metal or metalloid to those atoms.", "The values leave out spin–orbit coupling.", "The remaining notes are on the crystal's structure and ground state.", "Pr is calculated as trivalent, with its 4f electrons held in the core, so their moment and levels are left out. Its PAW file is pslibrary's, regenerated with an added f projector that was set by agreement with VASP.", "The gap in r²SCAN is typically 20 to 30% too narrow, by our tests.", "The ground state's values with spin–orbit coupling are our DFT code's without it, plus the changes that VASP finds in r²SCAN, since our DFT code can't add it with our PAW files that hold 4f electrons in the core."], "values": {"mean_charges_e": {"Pr": 1.99, "Th": 2.37, "S": -1.27}, "charges_of_unlike_sites_e": {"S1": -1.31, "S2": -1.29, "S3": -1.29, "S4": -1.23}, "mean_basin_volumes_Å3": {"Pr": 19.6, "Th": 19.9, "S": 26.6}}, "structure": {"cell": {"a": 12.16, "b": 8.294, "c": 7.618}, "sites": [["Pr", "8d", 0.1777, 0.0001, 0.0191], ["Th", "4c", 0.4913, 0.25, 0.0741], ["S", "4c", 0.2157, 0.25, 0.3005], ["S", "4c", 0.3138, 0.25, 0.8279], ["S", "4c", 0.4985, 0.25, 0.4566], ["S", "8d", 0.0996, 0.0415, 0.661]], "relaxed_in": "r²SCAN", "starting_structure": "a calculated one from the Materials Project"}, "ground_state": {"method": "r²SCAN", "program": "our DFT code", "energy_above_hull_meV_per_atom": 0, "magnetic_order_without_4f_moments": "none"}, "run_times": {"this_property": ["Our DFT code, r²SCAN single point with Bader charges (32 atoms, 75 k-points): 27 s on 16 vCPUs (AMD EPYC)."]}}